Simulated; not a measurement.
{"formula": "GaHSe", "space_group": "Cm", "property": "Bader charges", "method": {"name": "r²SCAN+rVV10, with Bader's analysis of the density", "program": "our DFT code", "known_error": "In our tests on over 100 crystals, our DFT code's and VASP's mean charges of an element differed by 0.01 e in the median, and by about 0.3 e at most, in perchlorates, where our DFT code's match a calculation with all the electrons."}, "notes": ["A Bader charge is not an oxidation state: in a salt it's usually smaller, and in an alloy it also counts how the atoms share the space.", "Our own script averages the atoms' charges, and gives any maximum of the density on a bond between two like atoms of a non-metal or metalloid to those atoms.", "The remaining notes are on the crystal's structure and ground state.", "The gap in r²SCAN+rVV10 is typically 20 to 30% too narrow, by our tests."], "structure": {"cell": {"a": 6.495, "b": 3.749, "c": 10.462, "beta": 90.42}, "sites": [["Ga", "2a", 0, 0, 0], ["Ga", "2a", 0.0027, 0, 0.2324], ["H", "2a", 0.0464, 0, 0.6291], ["H", "2a", 0.9396, 0, 0.6027], ["Se", "2a", 0.6655, 0, 0.8891], ["Se", "2a", 0.6707, 0, 0.3432]], "relaxed_in": "r²SCAN+rVV10", "starting_structure": "a calculated one from the Open Quantum Materials Database"}, "values": {"mean_charges_e": {"Ga": 0.73, "H": -0.01, "Se": -0.73}, "mean_basin_volumes_Å3": {"Ga": 17.2, "H": 10.2, "Se": 33.7}}, "ground_state": {"method": "r²SCAN+rVV10", "program": "our DFT code", "energy_above_hull_meV_per_atom": 13, "magnetic_order": "none"}, "notes_on_the_results": {"notes": ["The basins leave out 4% of the cell, where the density is under 0.001 electrons per bohr³.", "The remaining notes are on the crystal's structure and ground state.", "The crystal's relaxation began in space group P1 with 6 atoms in the primitive cell, and ended within 0.03 Å of the higher symmetry of space group Cm."]}, "run_times": {"this_property": ["Our DFT code, r²SCAN+rVV10 single point with Bader charges (6 atoms, 300 k-points): 6 s on 16 vCPUs (AMD EPYC)."]}}